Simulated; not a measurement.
{"formula": "TlErP2Se6", "space_group": "P2_1", "property": "band gap", "method": {"name": "HSE06, without phonons or spin–orbit coupling, but for the values that name the coupling", "program": "our DFT code", "known_error": "In our tests on six semiconductors with 4f electrons in the core, HSE06's gap was narrower than the measured one, mostly an edge of absorption, by 0.35 eV on average and by up to 0.6."}, "notes": ["HSE06's band edges were sought on its k-mesh, at points where the ground state's bands lie at or near their edges, and where its own levels pointed to a narrower gap. So a place that symmetry doesn't fix is usually taken from those bands, and is only rough.", "Real 4f levels can lie within the gap, and absorb light below it.", "Coordinates of k are in the reciprocal axes of the conventional cell.", "The remaining notes are on the crystal's structure and ground state.", "Er is calculated as trivalent, with its 4f electrons held in the core, so their moment and levels are left out. Its PAW file is pslibrary's, regenerated with an added f projector that was set by agreement with VASP.", "The ground state's values with spin–orbit coupling are our DFT code's without it, plus the changes that VASP finds in r²SCAN, since our DFT code can't add it with our PAW files that hold 4f electrons in the core."], "structure": {"cell": {"a": 6.729, "b": 7.481, "c": 10.188, "beta": 90.87}, "sites": [["Tl", "2a", 0.1787, 0, 0.491], ["Er", "2a", 0.2853, 0.776, 0.9981], ["P", "2a", 0.186, 0.2858, 0.8233], ["P", "2a", 0.3142, 0.5068, 0.7028], ["Se", "2a", 0.094, 0.6905, 0.2587], ["Se", "2a", 0.1011, 0.7204, 0.7315], ["Se", "2a", 0.1248, 0.4136, 0.0157], ["Se", "2a", 0.354, 0.4113, 0.5077], ["Se", "2a", 0.4261, 0.084, 0.8309], ["Se", "2a", 0.4262, 0.0868, 0.171]], "relaxed_in": "r²SCAN+rVV10", "starting_structure": "a calculated one from the Materials Project"}, "values": {"band_gap_eV": 2.06, "gap_type": "indirect", "valence_top_at": "zone-boundary point k = (0.5, 0, −0.5)", "conduction_bottom_at": "Γ", "least_direct_gap_eV": 2.33, "least_direct_gap_at": "near k = (0.5, 0, −0.41)", "band_gap_with_spin_orbit_eV": 2.03, "least_direct_gap_with_spin_orbit_eV": 2.31}, "measured": ["Measured: band gap 2.13 eV (powder, diffuse reflectance)."], "ground_state": {"method": "r²SCAN+rVV10", "program": "our DFT code", "energy_above_hull_meV_per_atom": 0, "band_gap_eV": 1.66, "band_gap_with_spin_orbit_eV": 1.63, "magnetic_order_without_4f_moments": "none"}, "notes_on_the_results": {"notes": ["The gap with spin–orbit coupling is HSE06's, less the 0.03 eV that the coupling takes from the gap in VASP's r²SCAN on this structure. That is only an estimate. The least direct gap with it is estimated in the same way. The coupling can't be added in our DFT code, since our PAW files with 4f electrons in the core are only scalar-relativistic."]}, "run_times": {"this_property": ["Our DFT code, HSE06 single point with band energies (20 atoms, 24 k-points, bands at 5 k-points): 5.7 min on 32 vCPUs (AMD EPYC)."]}}